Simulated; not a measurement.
{"conductor": "Ru (hcp)", "boundary": "(11-21)[1-100] symmetric tilt boundary", "disorientation_deg": 35, "guest": "Mg", "series": ["The resistance that guests add to the (11-21)[1-100] symmetric tilt boundary of Ru (hcp)", "The resistance that Mg adds to conductors' grain boundaries"], "method": "Landauer transmission at zero bias between two semi-infinite perfect crystals, from plane-wave PAW DFT in our DFT code, in r²SCAN, PBEsol and LAK (the meta-GGA of Lebeda, Aschebrock and Kümmel), all on one structure. The junction's potential comes from a slab of 77 atoms, with about 15 Å or more of each crystal, k-points that span 38 Å or more, a Gaussian smearing of 0.1 eV and no search for lower electronic states. Each crystal's potential comes from a bulk run of its own. The plane waves fade out smoothly around 450 eV in r²SCAN, 360 eV in PBEsol and 570 eV in LAK. The conductance per area, G, is averaged over the electrons' energies at 300 K, with the atoms at rest, and is summed over 776 inequivalent k-points in r²SCAN, which the program refined. With G₁ and G₂ the perfect crystals' ballistic conductances, the specific resistance is 1/G − (1/G₁ + 1/G₂)/2, a formula that takes the arriving electrons' directions to be randomised. 1 fΩ m² is 10⁻¹⁵ Ω m². Those sizes and methods are of the cell with 4.77 guests per nm². The clean boundary has the same cutoffs, in its own repeat.", "structure_found_by": "The clean boundary is flat, ordered and at 0 K. 2,897 trials on interatomic potentials, ranked by the learned potential PET-MAD, proposed its forms. r²SCAN relaxed the best in a periodic bicrystal, whose boundaries are about 13 Å apart, and this is the lowest that ended soundly, or the simplest that ties with it. It was then set between two perfect crystals at r²SCAN's lattice, which were held at the offset of that bicrystal's grains, and r²SCAN relaxed the 20 Å between them again, in a slab with about 7 Å or more of each. At 1.19 guests per nm², a learned potential proposed the guest's sites, r²SCAN relaxed 6 of them, and the lowest sound one was taken. Each denser cell starts from that site in a smaller repeat, with no new search, so it needn't be the lowest form at its coverage, and whether it would form wasn't calculated. Every cell was relaxed as a bicrystal with guests at one of its two boundaries, whose grains could part and slide, and then between perfect crystals as the clean one was. The guests are an ordered array, and not a random one. The dilute guest had no moment over 0.1 μB, so no cell has spin.", "tests": "On 15 ordered grain boundaries in 11 conductors, 25 Å of each crystal in the slab changed the resistance by at most 0.5%. Relaxing a region about 10 Å thicker around each of those boundaries changed its resistance by at most 2%. As a second code, SIESTA with TBtrans repeated 200 of our smaller ordered boundaries in PBEsol, on the same structures and by the same formula. Of those, 95 had a guest, and 183 were drawn at random. It gave no result on 2 more. Our DFT code's whole resistance differed from SIESTA's by a median 1.3%, and by at most 20%. In seven null tests, in which the guest was the host's own atom in a shaken supercell, the resistance came within 1.5% of the clean boundary's, and our margin for a real change is twice that. Without the refined run, what the guests add in the main method moved by a median 0.2% of the clean boundary's resistance, and by at most 3%, in 51 cells of 19 cases. A null test at copper's coherent twin was then 3.6% off, so without that run the margin is 7% at a boundary that reflects under a tenth.", "lab_check": "We found no usable measurement of what a known amount of an impurity adds to a boundary's resistance. On elemental metals' clean boundaries this method missed its lab check, as in earlier studies, since real polycrystals resisted up to several times as much.", "the_dilute_site": {"about": "In r²SCAN, PBEsol and RPBE, on r²SCAN's structures, scaled to each method's lattice, at a fixed length and at 0 K. A negative energy favours the boundary over the guest's lowest site in the bulk. In 20 tests, twice the area moved such an energy by about 0.04 eV on average (3 to 6% of the mean size), and by 0.2 eV at most. The lab check above isn't of these energies.", "sort": "in place of Ru", "distance_from_the_boundary's_plane_A": 1.29}, "by_coverage": [{"guests_per_nm2": 1.19, "guests'_spacing_along_their_rows_and_between_those_A": [9.4, 9.0], "doubts": ["Some of these results are doubtful; see the notes after them."], "results": {"r²SCAN": {"specific_resistance_fOhm_m2": 0.505, "conductance_per_fOhm_m2": 0.8748, "perfect_crystal's_ballistic_conductance_per_fOhm_m2": 1.57, "percent_of_channels_reflected": 44.1, "program's_estimate_of_the_k_sum's_error_in_the_conductance_percent": 0.9}, "PBEsol": {"specific_resistance_fOhm_m2": 0.507, "conductance_per_fOhm_m2": 0.8713, "perfect_crystal's_ballistic_conductance_per_fOhm_m2": 1.56, "percent_of_channels_reflected": 44.1, "program's_estimate_of_the_k_sum's_error_in_the_conductance_percent": 0.9}, "LAK": {"specific_resistance_fOhm_m2": 0.507, "conductance_per_fOhm_m2": 0.8736, "perfect_crystal's_ballistic_conductance_per_fOhm_m2": 1.57, "percent_of_channels_reflected": 44.3, "program's_estimate_of_the_k_sum's_error_in_the_conductance_percent": 0.8}}, "clean_boundary's_specific_resistance_fOhm_m2": {"r²SCAN": 0.396, "PBEsol": 0.398, "LAK": 0.398}, "added_resistance_fOhm_m2": {"r²SCAN": 0.108, "PBEsol": 0.109, "LAK": 0.109}, "added_as_percent_of_the_clean": {"r²SCAN": 27, "PBEsol": 27, "LAK": 27}, "agreement": "All 3 methods with a value have it raise the resistance, by 27%.", "in_r²SCAN": {"guest's_neighbours_within_1.25_times_its_shortest_bonds_A": {"Ru": [2.57, 2.6, 2.6, 2.68, 2.69, 2.7, 2.75, 2.76, 2.78, 2.82, 2.93, 3.15, 3.22]}, "widening_over_the_clean_boundary_A": 0.01, "grains'_slide_from_the_start_A": 0.18, "largest_change_in_a_distance_under_3.5_A_from_the_start_A": 0.19, "guest's_Bader_charge_e": 1.59}, "notes_on_the_results": {"doubts": ["In r²SCAN and PBEsol and LAK this cell or the clean one lacks the second, refined self-consistent run, so their difference is less sure."]}}, {"guests_per_nm2": 2.39, "guests'_spacing_along_their_rows_and_between_those_A": [5.0, 8.3], "doubts": ["Some of these results are doubtful; see the notes after them."], "results": {"r²SCAN": {"specific_resistance_fOhm_m2": 0.581, "conductance_per_fOhm_m2": 0.8206, "perfect_crystal's_ballistic_conductance_per_fOhm_m2": 1.57, "percent_of_channels_reflected": 47.7, "program's_estimate_of_the_k_sum's_error_in_the_conductance_percent": 0.8}, "PBEsol": {"specific_resistance_fOhm_m2": 0.583, "conductance_per_fOhm_m2": 0.8171, "perfect_crystal's_ballistic_conductance_per_fOhm_m2": 1.56, "percent_of_channels_reflected": 47.6, "program's_estimate_of_the_k_sum's_error_in_the_conductance_percent": 0.9}, "LAK": {"specific_resistance_fOhm_m2": 0.584, "conductance_per_fOhm_m2": 0.8194, "perfect_crystal's_ballistic_conductance_per_fOhm_m2": 1.57, "percent_of_channels_reflected": 47.8, "program's_estimate_of_the_k_sum's_error_in_the_conductance_percent": 0.8}}, "clean_boundary's_specific_resistance_fOhm_m2": {"r²SCAN": 0.396, "PBEsol": 0.398, "LAK": 0.398}, "added_resistance_fOhm_m2": {"r²SCAN": 0.185, "PBEsol": 0.185, "LAK": 0.186}, "added_as_percent_of_the_clean": {"r²SCAN": 47, "PBEsol": 47, "LAK": 47}, "agreement": "All 3 methods with a value have it raise the resistance, by 47%.", "in_r²SCAN": {"guest's_neighbours_within_1.25_times_its_shortest_bonds_A": {"Ru": [2.53, 2.55, 2.59, 2.68, 2.69, 2.69, 2.71, 2.78, 2.79, 2.8, 3.0, 3.15]}, "widening_over_the_clean_boundary_A": 0.01, "grains'_slide_from_the_start_A": 0.22, "largest_change_in_a_distance_under_3.5_A_from_the_start_A": 0.2, "guest's_Bader_charge_e": 1.59}, "notes_on_the_results": {"doubts": ["In r²SCAN and PBEsol and LAK this cell or the clean one lacks the second, refined self-consistent run, so their difference is less sure."]}}, {"guests_per_nm2": 4.77, "guests'_spacing_along_their_rows_and_between_those_A": [4.7, 4.5], "doubts": ["Some of these results are doubtful; see the notes after them."], "results": {"r²SCAN": {"specific_resistance_fOhm_m2": 0.658, "conductance_per_fOhm_m2": 0.7727, "perfect_crystal's_ballistic_conductance_per_fOhm_m2": 1.57, "percent_of_channels_reflected": 50.9, "program's_estimate_of_the_k_sum's_error_in_the_conductance_percent": 0.7}, "PBEsol": {"specific_resistance_fOhm_m2": 0.66, "conductance_per_fOhm_m2": 0.7699, "perfect_crystal's_ballistic_conductance_per_fOhm_m2": 1.57, "percent_of_channels_reflected": 50.8, "program's_estimate_of_the_k_sum's_error_in_the_conductance_percent": 0.8}, "LAK": {"specific_resistance_fOhm_m2": 0.66, "conductance_per_fOhm_m2": 0.7719, "perfect_crystal's_ballistic_conductance_per_fOhm_m2": 1.57, "percent_of_channels_reflected": 51.0, "program's_estimate_of_the_k_sum's_error_in_the_conductance_percent": 0.7}}, "clean_boundary's_specific_resistance_fOhm_m2": {"r²SCAN": 0.396, "PBEsol": 0.398, "LAK": 0.398}, "added_resistance_fOhm_m2": {"r²SCAN": 0.262, "PBEsol": 0.263, "LAK": 0.262}, "added_as_percent_of_the_clean": {"r²SCAN": 66, "PBEsol": 66, "LAK": 66}, "agreement": "All 3 methods with a value have it raise the resistance, by 66%.", "in_r²SCAN": {"guest's_neighbours_within_1.25_times_its_shortest_bonds_A": {"Ru": [2.5, 2.5, 2.57, 2.58, 2.65, 2.65, 2.75, 2.75, 2.85, 2.86, 2.97, 2.97]}, "widening_over_the_clean_boundary_A": 0.01, "grains'_slide_from_the_start_A": 0.85, "largest_change_in_a_distance_under_3.5_A_from_the_start_A": 0.65, "guest's_Bader_charge_e": 1.59}, "notes_on_the_results": {"doubts": ["From its start at the searched site the grains slid by 0.8 Å, and neighbours' distances changed by up to 0.7 Å. So the boundary has changed its form, and the added resistance includes that.", "In r²SCAN and PBEsol and LAK this cell or the clean one lacks the second, refined self-consistent run, so their difference is less sure."]}}], "the_boundary": {"about": "In r²SCAN, for the clean boundary in the periodic bicrystal. A bond joins atoms within 3.24 Å. An atom is disturbed if its neighbours lie, as a root mean square, over a tenth of the shortest bond from their places in either grain.", "lattice_constants_A": [2.704, 2.704, 4.262], "energy_J_m2": 0.995, "excess_volume_A3_per_A2": 0.05, "repeat's_area_A2": 20.9, "the_boundary's_plane_is": "no mirror or glide plane", "disturbed_atoms_per_nm2": 23.9, "net_bonds_missing_per_nm2": 0.0, "shortest_distances_A": {"bicrystal": {"Ru–Ru": 2.52}, "bulk": {"Ru–Ru": 2.64}}}, "structure_at_4.77_guests_per_nm2": {"guest's_place_among_the_atoms_between_counted_from_0": 13, "repeat_in_the_plane_A": [[4.6836, 0.0, 0.0], [-2.3418, 4.4716, 0.0]], "lower_crystal": {"fills_the_heights_below_A": 2.926, "vectors_A": [[4.6836, 0.0, 0.0], [-2.3418, 4.4716, 0.0], [-2.3418, 0.4088, 1.2888]], "atoms_A": [["Ru", 0.989, 2.186, 5.825], ["Ru", 2.55, 0.155, 6.47]]}, "atoms_between_A": [["Ru", 0.988, 1.371, 3.251], ["Ru", 0.208, 3.812, 3.893], ["Ru", 3.33, 1.781, 4.539], ["Ru", -2.133, 4.221, 5.182], ["Ru", 0.991, 2.193, 5.822], ["Ru", 2.55, 0.162, 6.473], ["Ru", -1.349, 2.598, 7.11], ["Ru", 0.214, 0.571, 7.759], ["Ru", 0.991, 3.008, 8.419], ["Ru", 2.523, 0.984, 9.022], ["Ru", -1.316, 3.428, 9.689], ["Ru", 0.158, 1.34, 10.303], ["Ru", 0.98, 3.869, 10.996], ["Mg", 2.226, 1.716, 11.659], ["Ru", -1.22, 3.877, 12.325], ["Ru", -0.392, 1.354, 13.017], ["Ru", 1.08, 3.439, 13.632], ["Ru", 1.925, 0.996, 14.299], ["Ru", -1.228, 3.022, 14.902], ["Ru", 4.235, 0.587, 15.562], ["Ru", 1.113, 2.615, 16.208], ["Ru", 1.898, 0.178, 16.845], ["Ru", 3.459, 2.209, 17.499], ["Ru", 1.897, 4.238, 18.141], ["Ru", 1.118, 1.795, 18.786], ["Ru", -0.444, 3.827, 19.431], ["Ru", 3.457, 1.39, 20.071], ["Ru", 1.898, 3.421, 20.714], ["Ru", 1.12, 0.98, 21.36], ["Ru", -0.443, 3.011, 22.006], ["Ru", 3.461, 0.569, 22.651]], "upper_crystal": {"fills_the_heights_above_A": 22.973, "vectors_A": [[-4.6836, 0.0, 0.0], [2.3418, -4.4716, 0.0], [2.3418, -0.4088, 1.2888]], "atoms_A": [["Ru", 3.459, -2.676, 18.784], ["Ru", 1.898, -0.644, 19.429]]}}, "run_times": ["r²SCAN relaxation between two leads, in our DFT code (53 atoms): 9 s on one H200.", "r²SCAN relaxation of a bicrystal and its third vector, in our DFT code, 2 runs (80 to 160 atoms): 357 to 378 s each on 32 vCPUs (AMD EPYC, Intel Xeon).", "r²SCAN relaxation of a bicrystal and its third vector, in our DFT code, 2 runs (80 to 160 atoms): 14 to 18 s each on one H200.", "r²SCAN relaxation between two leads, in our DFT code, 3 runs (53 to 212 atoms): 54 to 563 s each on 32 vCPUs (AMD EPYC, Intel Xeon).", "r²SCAN transmission in our DFT code, 3 runs (77 to 308 atoms): 634 to 17,164 s each on 32 vCPUs (AMD EPYC, Intel Xeon).", "PBEsol transmission in our DFT code, 4 runs (77 to 308 atoms): 447 to 9,615 s each on 32 vCPUs (AMD EPYC, Intel Xeon).", "LAK transmission in our DFT code, 4 runs (77 to 308 atoms): 670 to 13,846 s each on 32 vCPUs (AMD EPYC, Intel Xeon).", "r²SCAN transmission in our DFT code (77 atoms): 71 s on one H100.", "r²SCAN relaxation of a bicrystal and its third vector, in our DFT code, 2 runs (40 atoms): 38 to 139 s each on 16 vCPUs (AMD EPYC)."]}